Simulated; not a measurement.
{"formula": "HfAgAuIn", "space_group": "F-43m", "property": "Bader charges", "method": {"name": "r²SCAN, with Bader's analysis of the density", "program": "our DFT code", "known_error": "In our tests on over 100 crystals, our DFT code's and VASP's mean charges of an element differed by 0.01 e in the median, and by about 0.3 e at most, in perchlorates, where our DFT code's match a calculation with all the electrons."}, "notes": ["A Bader charge is not an oxidation state: in a salt it's usually smaller, and in an alloy it also counts how the atoms share the space.", "Our own script averages the atoms' charges, and gives any maximum of the density on a bond between two like atoms of a non-metal or metalloid to those atoms.", "Electrons between the atoms, as in an electride, count as an atom's unless the density has a maximum there.", "The values leave out spin–orbit coupling."], "structure": {"cell": {"a": 6.725}, "sites": [["Hf", "4a", 0, 0, 0], ["Ag", "4c", 0.25, 0.25, 0.25], ["Au", "4d", 0.75, 0.75, 0.75], ["In", "4b", 0.5, 0.5, 0.5]], "relaxed_in": "r²SCAN", "starting_structure": "a calculated one from the Alexandria database"}, "values": {"mean_charges_e": {"Hf": 1.68, "Ag": -0.69, "Au": -1.34, "In": 0.36}, "mean_basin_volumes_Å3": {"Hf": 14.5, "Ag": 19.8, "Au": 23.7, "In": 18.0}}, "ground_state": {"method": "r²SCAN", "program": "our DFT code", "energy_above_hull_meV_per_atom": 130, "magnetic_order": "none"}, "run_times": {"this_property": ["Our DFT code, r²SCAN single point with Bader charges (4 atoms, 14×14×14 k-mesh): 10 s on 4 vCPUs (AMD EPYC)."]}}